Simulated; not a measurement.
{"formula": "LaCo2AlC", "space_group": "Cmcm", "property": "orbital make-up of the electronic states", "method": {"name": "r²SCAN, with Löwdin's projections of the states", "program": "our DFT code", "known_error": "In our tests on 61 crystals, our DFT code and VASP agreed within 0.05 eV on a centre and 1 point on a share nine times in ten, but another choice of orbitals often changes a share by 10 to 60% of itself, and typically moves a centre by 0.1 eV, or by 0.3 for an early metal's d and 0.7 for a metal's p."}, "notes": ["Our DFT code projects the states on free atoms' orbitals, made orthogonal by Löwdin's method, and our own script averages over energy, so counts and shares are approximate.", "A shell's centre is the mean energy of the middle 80% of its filled states, over all its element's atoms, and its marks are the means around their 10% and 90% points. Its count includes its share of the bonds, so a formally empty shell has one too.", "Energies are from the Fermi level, and states are counted down to −12 eV, or −17 for La 5d, Al 3p and C 2p. A shell may have gaps between its marks, so its centre is a mean and needn't be a level. Weight in a distant band can pull a mark far out, and the centre too.", "Densities of states are of both spins, and are converged to about 5%, except beside narrow peaks and in dips. Those at the Fermi level are averaged over about 0.1 eV, so beside a steep edge they take in its tail.", "The rest of the states lies in shells that aren't named, such as most elements' outer s, or in no orbital, as between the atoms. Most metals' empty p shells aren't projected on, so their neighbours' counts and shares take in part of that weight.", "The d shell of La is wide enough to take in part of the neighbours' states, so its weight in the filled states and at the Fermi level can be too high.", "The f shell of La is empty in the free atom, so its count is mixed in from other states, and its weight in the filled states and at the Fermi level depends much on the projection.", "The remaining notes are on the crystal's structure and ground state.", "r²SCAN puts the magnetic metals Cr, Fe and Co too low in energy beside many of their compounds, so one that has been made can seem unstable, most of all where that element is among its competing phases."], "caution": "The crystal's structure or ground state is in some doubt; see the notes after the results.", "structure": {"cell": {"a": 4.124, "b": 10.812, "c": 6.794}, "sites": [["La", "4c", 0, 0.4386, 0.25], ["Co", "8f", 0, 0.1575, 0.0671], ["Al", "4c", 0, 0.7231, 0.25], ["C", "4a", 0, 0, 0]], "relaxed_in": "r²SCAN", "starting_structure": "a calculated one from the Alexandria database"}, "values": {"filled_shells": {"La 5d": {"electrons_per_atom": 2.3, "centre_eV": -2.86, "lower_mark_eV": null, "upper_mark_eV": -0.5}, "La 4f": {"electrons_per_atom": 0.2, "centre_eV": -2.01, "lower_mark_eV": -5.6, "upper_mark_eV": -0.3}, "Co 3d": {"electrons_per_atom": 7.8, "centre_eV": -2.04, "lower_mark_eV": -4.0, "upper_mark_eV": -0.6}, "Al 3p": {"electrons_per_atom": 2.3, "centre_eV": -2.47, "lower_mark_eV": -7.1, "upper_mark_eV": -0.6}, "C 2p": {"electrons_per_atom": 3.1, "centre_eV": -3.58, "lower_mark_eV": -5.7, "upper_mark_eV": -1.2}}, "states_at_the_fermi_level_per_eV_per_atom": 0.56, "mean_states_per_eV_per_atom_in_ranges_from_the_fermi_level": {"−1.5 to 0 eV": 1.01, "−0.3 to 0 eV": 0.72, "0 to 0.3 eV": 0.46, "0 to 1.5 eV": 0.56}, "shares_at_the_fermi_level_percent": {"Co 3d": 60, "La 5d": 14, "Al 3p": 9, "C 2p": 8, "La 4f": 2, "the rest": 6}, "states_at_the_fermi_level_per_eV_per_atom_of_its_element": {"La 5d": 0.38, "La 4f": 0.053, "Co 3d": 0.84, "Al 3p": 0.26, "C 2p": 0.23}}, "ground_state": {"method": "r²SCAN", "program": "our DFT code", "energy_above_hull_meV_per_atom": 139, "magnetic_order": "antiferromagnetic"}, "notes_on_the_results": {"notes": ["Part of La 5d lies far down, among the s bands, which pull its lower mark down to −8.3 eV, so that isn't given as a value.", "Within 1.5 eV of the Fermi level the density of states, per eV and atom and averaged over about 0.1 eV, is highest (1.98) at the lower end of that range. Within 1.5 eV of the Fermi level it is lowest (0.43) at +0.25 eV.", "The remaining notes are on the crystal's structure and ground state.", "DFT often gives a metal weak moments that the real one lacks, so this one's may not be real."]}, "run_times": {"this_property": ["Our DFT code, r²SCAN single point with density of states (20 atoms, 216 k-points, 960-point k-mesh for the density of states, spin-polarised): 72 s on 16 vCPUs (AMD EPYC)."]}}